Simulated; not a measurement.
{"property": "how strain changes a point defect's energies", "host": "zinc-blende CdTe", "formula": "CdTe", "defect": "Cl on a site of Te paired with a vacancy of Cd", "symbol": "Cl_Te–v_Cd", "method": "Plane-wave PAW DFT, in a supercell of 256 sites with one k-point away from Γ, Gaussian smearing of 0.01 eV and no symmetry, at 0 K and without vibrations, dispersion or spin–orbit coupling. Each charge starts from its own lowest site, structure and spin, which a search of many sites, rebonded shapes and random moves had found in r²SCAN and HSE06, without strain and with an older build. Other low shapes or spins were tried again here, and any that came lower was taken. HSE06 relaxed the atoms to 0.005 eV/Å without strain, and to 0.01 at each strain of the series. DD-r²SCAN and r²SCAN each moved the atoms again, without strain. Each method has its own lattice and elastic constants, and its cutoff's middle is 390 eV in HSE06, 450 eV in DD-r²SCAN and 450 eV in r²SCAN. DD-r²SCAN is a dielectric-dependent global hybrid on r²SCAN, whose 13.3% of exact exchange is the inverse of r²SCAN's optical permittivity. Each relaxed cell was searched for lower electronic states. A strained one starts from the unstrained structure and magnetic order, so another form may come lower under strain. Dipoles come from the stress less the perfect supercell's, averaged over the defect's own symmetry. Charged formation energies have Kumagai and Oba's correction, with r²SCAN's static permittivity and its slope in the strain. Their dipoles take the band edge's own slope, in place of the program's estimated offset.", "known_error": "Against measurements, and as a share of their mean size, HSE06 missed the volumes of 12 dopants in Si, Ge, GaAs and diamond by 20% on average, the pressure shifts of 16 levels in Si, Ge, GaAs and InP by 19%, and the traceless dipoles of 6 defects in Si and diamond by 26%, with every clear sign right. Most of those levels' shifts are largely the band's own. No other host was checked, and so no oxide or nitride.", "definitions": "Strain and stress are positive in tension. The conventional cell's a lies along x and its b in the plane of x and y, and tensors are listed as xx, yy, zz, yz, xz and xy. The elastic dipole is minus the formation energy's slope in the strain, with the atoms' chemical potentials fixed. The relaxation volume is that energy's slope in the pressure, where 1 Å³ is 6.24 meV/GPa. It's the crystal's change of volume at a fixed number of sites. An atom's listed neighbours are only its nearest, and may leave out bonds that are over about a tenth longer. So these volumes and the series leave out the new site that a vacancy's atom may take elsewhere, which its formation volume and enthalpy would include. A charged defect's values depend on where its electrons go, and have the Fermi level tied to the valence band's top unless they name the conduction band. Where a strain splits either edge, dipoles and slopes take its mean, while the series takes the highest valence state and the lowest conduction one. Under biaxial strain the crystal is a film on the named plane with a free face, and under uniaxial stress a bar along the named direction with free sides, both by linear elasticity. Slopes are for the printed orientation under each equivalent plane or direction. The series takes at each sign the one that lowers the energy most, as if the defect could turn. Each charge is oriented and turned by itself, so the difference of two charges' printed slopes needn't be a level's.", "notes": [], "host_crystal": {"space_group": "F-43m", "a_b_c_Å": {"HSE06": [6.564, 6.564, 6.564], "DD-r²SCAN": [6.542, 6.542, 6.542], "r²SCAN": [6.557, 6.557, 6.557]}, "volume_per_atom_Å3": {"HSE06": 35.35, "DD-r²SCAN": 34.99, "r²SCAN": 35.25}, "bulk_modulus_GPa": {"HSE06": 40, "DD-r²SCAN": 42, "r²SCAN": 40}, "elastic_constants_in_HSE06_GPa": {"C11": 52, "C12": 33, "C44": 20}, "band_gap_eV": {"HSE06": 1.5, "DD-r²SCAN": 1.83, "r²SCAN": 1.17}, "gap_under_pressure_meV_per_GPa": {"HSE06": 86.0, "DD-r²SCAN": 83.7, "r²SCAN": 79.7}, "dipole_to_add_per_unit_charge_for_the_conduction_band_in_HSE06_eV": [3.4, 3.4, 3.4, 0.0, 0.0, 0.0]}, "states": [{"charge": 1, "net_spin_μB": 0, "structure_in_HSE06": {"point_group_within_0.04_Å": "m", "in_words": "One Cl has 3 Cd at 2.73 to 2.78 Å, and lies 0.49 Å from a site of Te, which in the perfect crystal has 4 neighbours at a mean 2.84 Å. A site of Cd, which in the perfect crystal has 4 neighbours at a mean 2.84 Å, is empty, with 2 Te at 2.20 Å, 1 Te at 2.58 Å and 1 Cl at 3.33 Å from its middle. The host's other largest moves are Te by 0.93 Å, Te by 0.93 Å, Cd by 0.61 Å and Cd by 0.61 Å.", "nearest_atoms_Å": ["Cl -0.97 -0.95 -0.95", "Te 2.67 1.93 -0.03", "Te 2.68 -0.03 1.93", "Te -0.53 2.44 2.44", "Cd -2.42 0.91 -2.31", "Cd -2.42 -2.31 0.91", "Cd 0.94 -2.38 -2.38", "Cd 0.56 4.58 -2.62", "Cd 0.56 -2.62 4.58"]}, "Bader_charges_and_volumes_in_HSE06": "Cl -0.67 e and 36.7 Å³; the perfect host's Cd +0.63 e and 24.9 Å³; the perfect host's Te -0.63 e and 45.7 Å³", "elastic_dipole_eV": {"HSE06": [1.4, -1.8, -1.8, 2.3, 0.5, 0.5], "DD-r²SCAN": [0.4, -2.9, -2.9, 2.6, 0.4, 0.4], "r²SCAN": [0.0, -3.1, -3.1, 2.6, 0.4, 0.4]}, "relaxation_volume_Å3": {"HSE06": -2.8, "DD-r²SCAN": -6.8, "r²SCAN": -8.1}, "relaxation_volume_with_the_Fermi_level_at_the_conduction_band_Å3": {"HSE06": 10.9, "DD-r²SCAN": 6.6, "r²SCAN": 4.6}, "slopes_of_the_formation_energy": {"meV_per_%_of_biaxial_strain": {"(0 0 1), (0 1 0)": {"HSE06": -19, "DD-r²SCAN": -14, "r²SCAN": -11}, "(1 0 0)": {"HSE06": 54, "DD-r²SCAN": 62, "r²SCAN": 62}}, "meV_per_%_of_strain_under_uniaxial_stress": {"[1 1 0], [1 0 1]": {"HSE06": -15, "DD-r²SCAN": -11, "r²SCAN": -9}, "[1 -1 0], [1 0 -1]": {"HSE06": -4, "DD-r²SCAN": -3, "r²SCAN": -2}, "[0 1 1]": {"HSE06": 3, "DD-r²SCAN": 5, "r²SCAN": 5}, "[0 1 -1]": {"HSE06": 50, "DD-r²SCAN": 58, "r²SCAN": 57}}}}, {"charge": -1, "net_spin_μB": 0, "structure_in_HSE06": {"point_group_within_0.04_Å": "3m", "in_words": "One Cl has 3 Cd at 2.74 to 2.75 Å, and lies 0.51 Å from a site of Te, which in the perfect crystal has 4 neighbours at a mean 2.84 Å. A site of Cd, which in the perfect crystal has 4 neighbours at a mean 2.84 Å, is empty, with 3 Te at 2.55 to 2.56 Å and 1 Cl at 3.35 Å from its middle.", "nearest_atoms_Å": ["Cl 0.97 0.97 -0.97", "Te 0.50 -2.45 2.45", "Te -2.45 0.50 2.45", "Te -2.45 -2.45 -0.50", "Cd 2.35 -0.96 -2.35", "Cd -0.96 2.35 -2.35", "Cd 2.35 2.35 0.96"]}, "Bader_charges_and_volumes_in_HSE06": "Cl -0.68 e and 36.5 Å³", "elastic_dipole_eV": {"HSE06": [-6.9, -6.9, -6.9, -0.8, -0.8, 0.8], "DD-r²SCAN": [-7.9, -7.9, -7.9, -0.8, -0.8, 0.8], "r²SCAN": [-8.0, -8.0, -8.0, -0.8, -0.8, 0.8]}, "relaxation_volume_Å3": {"HSE06": -28.2, "DD-r²SCAN": -30.2, "r²SCAN": -31.6}, "relaxation_volume_with_the_Fermi_level_at_the_conduction_band_Å3": {"HSE06": -41.9, "DD-r²SCAN": -43.6, "r²SCAN": -44.4}, "slopes_of_the_formation_energy": {"meV_per_%_of_biaxial_strain": {"(0 0 1), (0 1 0), (1 0 0)": {"HSE06": 49, "DD-r²SCAN": 52, "r²SCAN": 52}}, "meV_per_%_of_strain_under_uniaxial_stress": {"[1 1 0], [1 0 -1], [0 1 -1]": {"HSE06": 16, "DD-r²SCAN": 18, "r²SCAN": 19}, "[1 -1 0], [0 1 1], [1 0 1]": {"HSE06": 33, "DD-r²SCAN": 34, "r²SCAN": 34}}}}], "levels": [{"transition": "(+1/-1)", "above_the_valence_band_eV": {"HSE06": 0.33, "DD-r²SCAN": 0.33, "r²SCAN": 0.01}, "growth_of_its_distance_from_the_valence_band_meV_per_GPa": {"HSE06": -79, "DD-r²SCAN": -73, "r²SCAN": -73}, "growth_of_its_distance_from_the_conduction_band_meV_per_GPa": {"HSE06": 165, "DD-r²SCAN": 157, "r²SCAN": 153}}], "agreement_of_the_methods": "Each of the defect's volumes and slopes has 3 methods. Of the 13 that aren't close to zero, they agree on every sign, and their range is a median 13% of the largest size. They agree on the order of the charges' volumes.", "series_in_HSE06": {"hydrostatic_pressure": {"volume_change_%": [-1.5, 0.0, 1.5], "pressure_GPa": [0.61, 0.0, -0.57], "band_gap_eV": [1.552, 1.501, 1.45], "charge_+1": {"change_in_formation_energy_meV": [-21, 0, -2], "the_same_at_the_conduction_band_meV": [30, 0, -52], "mean_distance_from_Cl_to_its_3_nearest_Cd_Å": [2.724, 2.743, 2.763], "mean_distance_from_an_empty_site_of_Cd_to_its_neighbours_Å": [2.524, 2.577, 2.629]}, "charge_-1": {"change_in_formation_energy_meV": [-117, 0, 94], "mean_distance_from_Cl_to_its_3_nearest_Cd_Å": [2.726, 2.745, 2.763], "mean_distance_from_an_empty_site_of_Cd_to_its_neighbours_Å": [2.695, 2.755, 2.816]}, "(+1/-1)_above_the_valence_band_eV": [0.278, 0.326, 0.374]}, "biaxial_strain_on_(0 0 1)_unless_another_is_named": {"strain_%": [-2.0, -1.0, 0.0, 1.0, 2.0], "stress_GPa": [-0.88, -0.43, 0.0, 0.41, 0.79], "volume_change_per_unit_strain": 0.7, "band_gap_eV": [1.487, 1.497, 1.501, 1.427, 1.356], "rise_of_the_valence_top_beyond_its_mean_slope_meV": [56, 27, 0, 48, 92], "what_spin–orbit_coupling_would_add_to_that_rise_meV": [2, 1, 0, -23, -43], "charge_+1": {"plane": ["(1 0 0)", "(1 0 0)", null, "(0 0 1)", "(0 0 1)"], "change_in_formation_energy_meV": [-86, -35, 0, 22, 27], "the_same_at_the_conduction_band_meV": [-99, -38, 0, -52, -118], "mean_distance_from_Cl_to_its_3_nearest_Cd_Å": [2.729, 2.735, 2.743, 2.754, 2.765], "mean_distance_from_an_empty_site_of_Cd_to_its_neighbours_Å": [2.561, 2.569, 2.577, 2.612, 2.649]}, "charge_-1": {"change_in_formation_energy_meV": [-179, -82, 0, -5, -16], "mean_distance_from_Cl_to_its_3_nearest_Cd_Å": [2.729, 2.737, 2.745, 2.755, 2.765], "mean_distance_from_an_empty_site_of_Cd_to_its_neighbours_Å": [2.701, 2.727, 2.755, 2.783, 2.813]}, "(+1/-1)_above_the_valence_band_eV": [0.28, 0.303, 0.326, 0.313, 0.305]}, "uniaxial_stress_along_[1 1 0]_unless_another_is_named": {"strain_%": [-1.0, 0.0, 1.0], "stress_GPa": [-0.42, 0.0, 0.41], "volume_change_per_unit_strain": 0.35, "band_gap_eV": [1.472, 1.501, 1.464], "rise_of_the_valence_top_beyond_its_mean_slope_meV": [40, 0, 24], "what_spin–orbit_coupling_would_add_to_that_rise_meV": [-18, 0, -5], "charge_+1": {"direction": ["[0 1 -1]", null, "[1 1 0]"], "change_in_formation_energy_meV": [-15, 0, 4], "the_same_at_the_conduction_band_meV": [-43, 0, -32], "mean_distance_from_Cl_to_its_3_nearest_Cd_Å": [2.737, 2.743, 2.745], "mean_distance_from_an_empty_site_of_Cd_to_its_neighbours_Å": [2.583, 2.577, 2.596]}, "charge_-1": {"direction": ["[1 -1 0]", null, "[1 1 0]"], "change_in_formation_energy_meV": [-75, 0, -10], "mean_distance_from_Cl_to_its_3_nearest_Cd_Å": [2.738, 2.745, 2.746], "mean_distance_from_an_empty_site_of_Cd_to_its_neighbours_Å": [2.743, 2.755, 2.771]}, "(+1/-1)_above_the_valence_band_eV": [0.296, 0.326, 0.319]}}, "run_times": ["r²SCAN relaxation and search for lower states of the perfect supercell, in the DFT code (256 atoms): 874 s on 32 vCPUs (Intel Xeon).", "r²SCAN relaxation, in the DFT code, 2 runs (255 atoms): 480 to 533 s each on 32 vCPUs (AMD EPYC 9755).", "HSE06 relaxation and search for lower states of the perfect supercell, in the DFT code (256 atoms): 171 s on one H100.", "HSE06 relaxation and search for lower states, in the DFT code, 2 runs (255 atoms): 183 to 194 s each on one H100.", "HSE06 relaxations and searches for lower states under strain of the perfect supercell, in the DFT code, 6 runs (256 atoms): 313 to 651 s each on one H100.", "HSE06 relaxations and searches for lower states under strain, in the DFT code, 2 runs (255 atoms): 1,328 to 1,350 s each on one H100.", "DD-r²SCAN relaxation and search for lower states of the perfect supercell, in the DFT code (256 atoms): 246 s on one H100.", "DD-r²SCAN relaxation and search for lower states, in the DFT code, 2 runs (255 atoms): 275 to 276 s each on one H100.", "r²SCAN relaxation and search for lower states, in the DFT code, 2 runs (255 atoms): 981 to 1,023 s each on 32 vCPUs (AMD EPYC 9755)."]}